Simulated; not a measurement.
{"formula": "C9H15NOS", "space_group": "P-1", "property": "relaxed structure and formation energy", "method": {"name": "r²SCAN+rVV10", "program": "dft", "known_error": "On molecular and organic crystals with hydrogen in our tests, none with a Hubbard U, it put 14 formation energies 0.1 eV per atom below their measured enthalpies, and made volumes 5% too small, on average. Its competing phases and elements may have used any of our builds. Put on one zero, their energies agreed within 0.13 meV per atom in nine of ten, but about one magnetic run in fifty ended in another state."}, "notes": ["The hull is built from a list of measured and predicted phases of these elements, in the same method. Most of those were relaxed by a learned potential and then loosely by DFT, which in a few left the potential's cell as it was.", "The formation energy leaves out zero-point energy, which matters with so much hydrogen.", "The cohesive energy is relative to free atoms, and not to free molecules.", "An organic compound can lie far above the hull and still keep, since its bonds change only over high barriers.", "The groups are judged by their atoms' distances, and leave out bonds to metals.", "A label such as C1 counts that element's sites, in the structure's order.", "The formation energy is relative to graphite, H₂ molecules, O₂ molecules, N₂ molecules and orthorhombic S₈.", "Our list of phases has no other structure of this formula, so none was compared.", "In a crystal of molecules, the gap in r²SCAN+rVV10 was typically 35 to 45% narrower than by G₀W₀ in our tests."], "structure": {"cell": {"a": 5.919, "b": 7.33, "c": 11.446, "alpha": 95.9, "beta": 104, "gamma": 106.15}, "sites": [["C", "2i", 0.0282, 0.22, 0.4545], ["C", "2i", 0.0539, 0.8136, 0.9005], ["C", "2i", 0.0632, 0.7872, 0.77], ["C", "2i", 0.1851, 0.7419, 0.5932], ["C", "2i", 0.2358, 0.7331, 0.9807], ["C", "2i", 0.2454, 0.7756, 0.1149], ["C", "2i", 0.2381, 0.747, 0.7214], ["C", "2i", 0.3472, 0.6911, 0.3137], ["C", "2i", 0.3786, 0.3016, 0.8097], ["H", "2i", 0.1121, 0.2141, 0.5483], ["H", "2i", 0.0586, 0.7431, 0.123], ["H", "2i", 0.1038, 0.9689, 0.936], ["H", "2i", 0.1548, 0.6552, 0.3126], ["H", "2i", 0.1807, 0.5766, 0.9494], ["H", "2i", 0.2426, 0.4097, 0.1266], ["H", "2i", 0.2994, 0.7089, 0.5388], ["H", "2i", 0.2706, 0.1509, 0.7676], ["H", "2i", 0.3007, 0.397, 0.7573], ["H", "2i", 0.3386, 0.9306, 0.1523], ["H", "2i", 0.3634, 0.3286, 0.9025], ["H", "2i", 0.4028, 0.7259, 0.776], ["H", "2i", 0.4173, 0.7947, 0.9681], ["H", "2i", 0.4283, 0.5975, 0.3663], ["H", "2i", 0.4427, 0.8427, 0.3593], ["O", "2i", 0.1894, 0.2678, 0.0922], ["N", "2i", 0.3644, 0.6577, 0.1887], ["S", "2i", 0.1657, 0.1786, 0.3432]], "relaxed_in": "r²SCAN+rVV10", "before_relaxation": {"source": "a measured one from the Crystallography Open Database", "space_group": "P-1", "cell": {"a": 6.067, "b": 7.647, "c": 11.678, "alpha": 96, "beta": 104.04, "gamma": 105.83}, "sites": [["C", "2i", 0.0112, 0.2171, 0.443], ["C", "2i", 0.0612, 0.8076, 0.9023], ["C", "2i", 0.0742, 0.7853, 0.7749], ["C", "2i", 0.194, 0.7466, 0.6016], ["C", "2i", 0.236, 0.7296, 0.982], ["C", "2i", 0.2429, 0.7702, 0.1133], ["C", "2i", 0.2449, 0.7479, 0.7274], ["C", "2i", 0.3357, 0.6885, 0.3084], ["C", "2i", 0.3877, 0.2997, 0.8086], ["H", "2i", 0.072, 0.2129, 0.5235], ["H", "2i", 0.0808, 0.747, 0.1189], ["H", "2i", 0.1091, 0.9405, 0.9333], ["H", "2i", 0.1698, 0.6614, 0.3048], ["H", "2i", 0.1895, 0.5969, 0.9554], ["H", "2i", 0.217, 0.3848, 0.1159], ["H", "2i", 0.2918, 0.7233, 0.5556], ["H", "2i", 0.3068, 0.1715, 0.7747], ["H", "2i", 0.3169, 0.3746, 0.7597], ["H", "2i", 0.3282, 0.9, 0.1454], ["H", "2i", 0.3737, 0.3251, 0.8883], ["H", "2i", 0.3802, 0.7257, 0.7725], ["H", "2i", 0.3946, 0.7831, 0.9738], ["H", "2i", 0.4032, 0.6093, 0.3546], ["H", "2i", 0.4188, 0.8153, 0.3456], ["O", "2i", 0.1771, 0.2701, 0.092], ["N", "2i", 0.3591, 0.6573, 0.1868], ["S", "2i", 0.1475, 0.1799, 0.3358]]}}, "values": {"formation_energy_eV_per_atom": -0.152, "energy_above_hull_meV_per_atom": 153, "cohesive_energy_eV_per_atom": 4.42, "band_gap_eV": 3.7, "gap_is_direct": false, "least_direct_gap_eV": 3.78, "density_g_per_cm3": 1.35, "volume_Å3_per_atom": 8.43, "magnetic_order": "none", "covalent_groups_of_non_metals_per_formula_unit": {"C9H15NOS": 1}, "dimensions_of_bonding": 0, "is_polar": false, "nearest_neighbours_Å": {"H–O": 1.0, "C–H": 1.08, "C–C": 1.37, "C–N": 1.46, "C–S": 1.71}, "neighbours": {"C1": "1 H at 1.08 Å, 1 C at 1.37 Å and 1 S at 1.71 Å (C–C–S 111°)", "C2": "1 H at 1.10 Å, 1 O at 1.42 Å and 2 C at 1.50 and 1.53 Å", "C3": "2 C at 1.37 and 1.50 Å (130° apart) and 1 S at 1.73 Å", "C4 and C7": "1 H at 1.08 Å and 2 C at 1.37 to 1.42 Å (C–C–C 113°)", "C5": "2 H at 1.09 and 1.10 Å (107° apart) and 2 C at 1.52 and 1.53 Å (C–C–C 112°)", "C6": "2 H at 1.09 and 1.10 Å (107° apart), 1 N at 1.47 Å and 1 C at 1.52 Å (N–C–C 113°)", "C8 and C9": "3 H at 1.09 to 1.10 Å and 1 N at 1.46 Å", "H1, H2, H3, H4, H5, H7, H8, H9, H10, H11, H12, H13, H14 and H15": "1 C at 1.08 to 1.10 Å", "H6": "1 O at 1.00 Å, facing 1 N at 1.76 Å (O–H···N 175°)", "O": "1 H at 1.00 Å and 1 C at 1.42 Å", "N": "3 C (2 at 1.46 and 1 at 1.47 Å)", "S": "2 C at 1.71 and 1.73 Å (93° apart)"}, "lowest_mixture_of_other_formulas": [{"formula": "CH4", "space_group": "I-43m", "share_of_atoms": 0.417, "formation_energy_eV_per_atom": -0.258, "structure_is_from": "the Materials Project"}, {"formula": "C", "share_of_atoms": 0.25}, {"formula": "(NH4)2S", "space_group": "Fm-3m", "share_of_atoms": 0.153, "formation_energy_eV_per_atom": -0.377, "structure_is_from": "OQMD"}, {"formula": "H2O", "space_group": "R-3", "share_of_atoms": 0.111, "formation_energy_eV_per_atom": -1.067, "structure_is_from": "the Materials Project"}, {"formula": "(NH4)2S5", "space_group": "P2_1/c", "share_of_atoms": 0.069, "formation_energy_eV_per_atom": -0.3, "structure_is_from": "the Materials Project"}], "energy_above_that_mixture_meV_per_atom": 153}, "measured": ["Measured at 294 K: a = 6.067 Å, b = 7.647 Å, c = 11.678 Å, α = 96.00°, β = 104.04° and γ = 105.83° (Tao et al., Acta Crystallographica E, 2006; COD 2208717). The relaxed volume is 8.5% smaller. In the measured cell, the relaxed fractional coordinates put every atom but H within 0.15 Å of its measured place, and every H within 0.33 Å. A measured place of H is often rough, above all where it was found with X-rays, which hardly see H and put it too near the atom that it is bonded to."], "notes_on_the_results": {"notes": ["DFT reaches this structure both by itself and after a learned potential has taken the relaxation's first steps. No distortion of lower symmetry was looked for, except any that an order of spins or orbitals brings, so the crystal may be unstable against one.", "Its volume ends 8% smaller than in the measured structure from which it began. The calculation leaves out thermal and zero-point expansion.", "The strongest bonds, judged by their lengths, form separate C₉H₁₅ONS groups, and the shortest contact between those is H–N at 1.76 Å. Between atoms other than H it is O–N at 2.76 Å.", "No moments survive from a start with parallel spins.", "The band gap is indirect, from a point near k = (0.38, 0.06, −0.27) to the zone-boundary point k = (0, 0.5, 0). The least direct gap lies at the zone-boundary point k = (0, 0.5, 0). Here k is in the reciprocal axes of the conventional cell."]}, "run_times": {"relaxation_and_ground_state": ["The learned potential PET-MAD, first guess at the structure, which DFT may not use (54 atoms): 44 s on 4 vCPUs (AMD EPYC).", "r²SCAN+rVV10 single point, 2 runs (54 atoms, 24 k-points, spin-polarised): 10 to 14 s each on 16 vCPUs (AMD EPYC).", "r²SCAN+rVV10 relaxation, 3 runs (54 atoms): from 19 s (18 k-points, 11 steps) to 26 s (24 k-points, 14 steps) on 16 vCPUs (AMD EPYC), summing to 70 s.", "r²SCAN+rVV10 single point with band energies, 2 runs (54 atoms, 24 k-points): 7 s (bands at 46 k-points) and 21 s (bands at 114 k-points) on 16 vCPUs (AMD EPYC).", "Together these used 35 vCPU-minutes."]}}